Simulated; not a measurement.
{"formula": "Sr2ZnNpO6", "space_group": "C2/m", "property": "relaxed structure and formation energy", "method": {"name": "r²SCAN", "program": "dft", "known_error": "On compounds of Pa to Cm in our tests, with or without rVV10, it missed over 50 measured formation enthalpies by 0.07 to 0.08 eV per atom and 147 volumes by 2.2% on average."}, "notes": ["A learned potential took the relaxation's first steps, and DFT finished it. No distortion of lower symmetry was looked for, except any that an order of spins or orbitals brings, so the crystal may be unstable against one.", "The values with spin–orbit coupling rest on a further run, with no atom moved and the spins started along c. All the others leave it out. With Pa to Cm we haven't tested the coupling's effect on the formation energy against measurement, and it can differ much between functionals and between programs.", "The hull is built from a list of measured and predicted phases of these elements, in the same method. Most of those were relaxed by a learned potential and then loosely by DFT, which in a few left the potential's cell as it was.", "In our tests the cohesive energies of Th to Cm missed by up to 1 eV per atom.", "A label such as O1 counts that element's sites, in the structure's order.", "Our list of phases has no other structure of this formula, so none was compared.", "A partly filled 5f shell has several states in r²SCAN, and a calculation can end in one that is up to 0.1 eV per atom above the lowest, with another gap and another ranking of the magnetic orders.", "The moments on neptunium are the spins alone, without the orbital moment, which opposes the spin and is usually as large or larger. The real moments on neptunium, and their order, may be quite different, or they may vanish.", "Neptunium has no stable isotope, so this crystal is radioactive.", "Its gap is called direct or indirect in the zone of the magnetic cell, which is twice as large as the crystal's primitive cell and folds its bands. r²SCAN puts the filled 5f levels of neptunium too high and the empty ones too low, so the real gap may be much wider than r²SCAN's, as it was by 1.5 to 2 eV in our tests of three dioxides.", "With spin–orbit coupling a gap in r²SCAN is usually too narrow, so it needn't be nearer the real one than the gap without.", "r²SCAN can choose the wrong magnetic order, or give one to a crystal that really has none."], "values": {"formation_energy_eV_per_atom": -2.929, "energy_above_hull_meV_per_atom": 26, "cohesive_energy_eV_per_atom": 5.58, "band_gap_eV": 2.32, "gap_is_direct": true, "least_direct_gap_eV": 2.32, "density_g_per_cm3": 6.98, "volume_Å3_per_atom": 13.65, "magnetic_order": "antiferromagnetic", "kind_of_order_is_decided_in_this_method": true, "net_moment_μB_per_formula_unit": 0.0, "formation_energy_with_spin_orbit_eV_per_atom": -2.959, "band_gap_with_spin_orbit_eV": 1.94, "dimensions_of_bonding": 3, "is_polar": false, "nearest_neighbours_Å": {"Np–O": 2.05, "Zn–O": 2.09, "Sr–O": 2.51}, "neighbours": {"Sr": "11 O at 2.51 to 3.19 Å [1 more O at 3.31 Å]", "Zn": "6 O (4 at 2.09 and 2 at 2.13 Å) [ZnO₆ octahedron]", "Np": "6 O (2 at 2.05 and 4 at 2.06 Å) [NpO₆ octahedron]", "O1": "1 Np at 2.05 Å, 1 Zn at 2.13 Å and 3 Sr (1 at 2.51 and 2 at 2.92 Å)", "O2": "1 Np at 2.06 Å, 1 Zn at 2.09 Å and 4 Sr (2 at 2.62, 1 at 3.15 and 1 at 3.19 Å)"}, "shortest_distances_of_other_pairs_Å": {"Sr–Zn": 3.51, "Sr–Np": 3.51}, "lowest_mixture_of_other_formulas": [{"formula": "Sr2NpO5", "space_group": "P2_1/c", "share_of_atoms": 0.8, "formation_energy_eV_per_atom": -3.284, "structure_is_by_analogy": true}, {"formula": "ZnO", "space_group": "P6_3mc", "share_of_atoms": 0.2, "formation_energy_eV_per_atom": -1.636, "structure_is_from": "the Materials Project"}], "energy_above_that_mixture_meV_per_atom": 26}, "structure": {"cell": {"a": 9.985, "b": 5.751, "c": 5.824, "beta": 125.28}, "sites": [["Sr", "4i", 0.2522, 0, 0.7621], ["Zn", "2a", 0, 0, 0], ["Np", "2d", 0, 0.5, 0.5], ["O", "4i", 0.2546, 0, 0.333], ["O", "8j", 0.0426, 0.2511, 0.7902]], "relaxed_in": "r²SCAN", "before_relaxation": {"source": "a calculated one from the Alexandria database", "space_group": "C2/m", "cell": {"a": 10.105, "b": 5.815, "c": 5.874, "beta": 125.09}, "sites": [["Sr", "4i", 0.2521, 0, 0.7642], ["Zn", "2a", 0, 0, 0], ["Np", "2d", 0, 0.5, 0.5], ["O", "4i", 0.2572, 0, 0.3394], ["O", "8j", 0.0448, 0.2519, 0.7914]]}}, "notes_on_the_results": {"notes": ["Through its 11 O, Sr shares faces with 4 Sr, 3 Zn and 3 Np, edges with 2 Sr, 1 Zn and 1 Np, and corners with 10 Sr. Through its 6 O, Zn shares faces with 6 Sr, edges with 2 Sr, and corners with 6 Np. Through its 6 O, Np shares faces with 6 Sr, edges with 2 Sr, and corners with 6 Zn.", "The formation energy is relative to fcc Sr (ferromagnetic in r²SCAN, unlike the real metal; the moments lower that metal by about 8 meV per Sr atom), hcp Zn, α-Np and O₂ molecules."]}, "run_times": {"relaxation_and_ground_state": ["The learned potential PET-OMat, first guess at the structure, which DFT may not use (10 atoms): 7 s on 4 vCPUs (AMD EPYC).", "r²SCAN single point, 7 runs: from 8 s (10 atoms, 4×4×4 k-mesh, light settings) to 34 s (10 atoms, 4×4×4 k-mesh, spin-polarised) on 4 vCPUs (Intel Xeon), summing to 2.8 min.", "r²SCAN single point, 11 runs (spin-polarised): from 12 s (20 atoms, 32 k-points, light settings) to 2.5 min (20 atoms, 192 k-points) on 16 vCPUs, summing to 5.7 min.", "r²SCAN relaxation (10 atoms, 4×4×4 k-mesh, spin-polarised, 8 steps): 39 s on 16 vCPUs (Intel Xeon).", "r²SCAN single point with band energies, 3 runs (20 atoms, spin-polarised): from 52 s (24 k-points, bands at 12 k-points) to 2.4 min (192 k-points, bands at 131 k-points) on 16 vCPUs (Intel Xeon), summing to 5.1 min.", "r²SCAN+SOC single point with band energies, 2 runs (20 atoms, 24 k-points): 2.3 min (bands at 12 k-points) and 9.5 min (with a search for the band edges over many further k-points) on 16 vCPUs (Intel Xeon).", "Together these used 6.4 vCPU-hours."]}}